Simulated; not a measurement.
{"formula": "VS3", "space_group": "P2_1/m", "property": "electric field gradients and quadrupole couplings", "method": {"name": "r²SCAN+rVV10", "program": "dft", "known_error": "In our tests on 74 crystals, none a known magnet or with a U, 83 quadrupole couplings lay typically 10% from the measured ones, but small ones can be far off, and in four salts with nearly degenerate d orbitals Fe's Mössbauer splittings were mostly 1.6 to 3 times too large."}, "notes": ["The gradients are for atoms at rest. Vzz is the tensor's principal value of largest size. A coupling is the size of eQVzz/h, for the isotope's tabulated quadrupole moment Q (Stone, IAEA, INDC(NDS)-0833, 2021). A site's number counts its element's sites in the structure's order.", "The remaining notes are on the crystal's structure and ground state.", "Without a U, r²SCAN+rVV10 can turn an insulating sulfide or selenide with moments into a metal, as r²SCAN did GaV₄S₈ in our tests, though most such metals had no gap in HSE06 either."], "caution": "Some of these results are doubtful; see the notes after them.", "structure": {"cell": {"a": 9.308, "b": 3.217, "c": 14.478, "beta": 108.67}, "sites": [["V", "2e", 0.1438, 0.25, 0.1162], ["V", "2e", 0.1802, 0.25, 0.7912], ["V", "2e", 0.8003, 0.25, 0.4621], ["S", "2e", 0.0211, 0.25, 0.2455], ["S", "2e", 0.056, 0.25, 0.5909], ["S", "2e", 0.0552, 0.25, 0.9342], ["S", "2e", 0.2559, 0.25, 0.4303], ["S", "2e", 0.4014, 0.25, 0.5701], ["S", "2e", 0.6775, 0.25, 0.0978], ["S", "2e", 0.6753, 0.25, 0.9053], ["S", "2e", 0.6916, 0.25, 0.2796], ["S", "2e", 0.7028, 0.25, 0.7705]], "relaxed_in": "r²SCAN+rVV10", "starting_structure": "a guess, made by putting other elements into another crystal's structure, and relaxing or resizing it with learned potentials"}, "values": {"sites": {"V1": {"Vzz_1e21_V_per_m2": -1.67, "asymmetry": 0.33, "Vzz_axis": "at 42° to its shortest bond (to S)", "isotope": "51V", "quadrupole_coupling_size_MHz": 2.1, "highest_NQR_line_MHz": 0.445}, "V2": {"Vzz_1e21_V_per_m2": -2.31, "asymmetry": 0.56, "Vzz_axis": "along b", "isotope": "51V", "quadrupole_coupling_size_MHz": 2.9, "highest_NQR_line_MHz": 0.601}, "V3": {"Vzz_1e21_V_per_m2": 2.51, "asymmetry": 0.81, "isotope": "51V", "quadrupole_coupling_size_MHz": 3.15, "highest_NQR_line_MHz": 0.629}, "S1": {"Vzz_1e21_V_per_m2": -3.01, "asymmetry": 0.82, "isotope": "33S", "quadrupole_coupling_size_MHz": 5.05, "highest_NQR_line_MHz": 2.79}, "S2": {"Vzz_1e21_V_per_m2": 3.69, "asymmetry": 0.32, "isotope": "33S", "quadrupole_coupling_size_MHz": 6.19, "highest_NQR_line_MHz": 3.15}, "S3": {"Vzz_1e21_V_per_m2": 3.6, "asymmetry": 0.13, "isotope": "33S", "quadrupole_coupling_size_MHz": 6.05, "highest_NQR_line_MHz": 3.03}, "S4": {"Vzz_1e21_V_per_m2": 18.5, "asymmetry": 0.16, "isotope": "33S", "quadrupole_coupling_size_MHz": 31.0, "highest_NQR_line_MHz": 15.6}, "S5": {"Vzz_1e21_V_per_m2": 14.0, "asymmetry": 0.24, "isotope": "33S", "quadrupole_coupling_size_MHz": 23.5, "highest_NQR_line_MHz": 11.9}, "S6": {"Vzz_1e21_V_per_m2": -4.11, "asymmetry": 0.35, "isotope": "33S", "quadrupole_coupling_size_MHz": 6.9, "highest_NQR_line_MHz": 3.52}, "S7": {"Vzz_1e21_V_per_m2": 18.3, "asymmetry": 0.17, "isotope": "33S", "quadrupole_coupling_size_MHz": 30.7, "highest_NQR_line_MHz": 15.4}, "S8": {"Vzz_1e21_V_per_m2": 7.67, "asymmetry": 0.82, "isotope": "33S", "quadrupole_coupling_size_MHz": 12.9, "highest_NQR_line_MHz": 7.12}, "S9": {"Vzz_1e21_V_per_m2": 12.2, "asymmetry": 0.28, "isotope": "33S", "quadrupole_coupling_size_MHz": 20.4, "highest_NQR_line_MHz": 10.3}}}, "ground_state": {"method": "r²SCAN+rVV10", "program": "dft", "energy_above_hull_meV_per_atom": 88, "magnetic_order": "ferrimagnetic", "kind_of_order_is_decided_in_this_method": false}, "notes_on_the_results": {"notes": ["At V1, a coarser mesh of k-points changes the gradient by 6%.", "At V3, a coarser mesh of k-points changes the gradient by 8%.", "By Löwdin's projections, V1's d orbitals hold 3.82 electrons, and dxy + dx²−y² − (dxz + dyz)/2 − dz² is −0.03, with z along the axis of Vzz; V2's d orbitals hold 3.71 electrons, and dxy + dx²−y² − (dxz + dyz)/2 − dz² is −0.04, with z along the axis of Vzz; V3's d orbitals hold 3.81 electrons, and dxy + dx²−y² − (dxz + dyz)/2 − dz² is +0.19, with z along the axis of Vzz. These counts move charge from anions to cations, so they compare only between sites with like neighbours, and to about 0.03 electron. A positive imbalance makes Vzz more positive, but uneven p orbitals, which aren't counted, often outweigh it.", "At S1, S2, S3, S4, S5, S6, S7, S8 and S9, a coarser mesh of k-points may change the gradient by up to a quarter, or by 0.04 × 10²¹ V/m² where it is small.", "The gradients are those of the magnetic state, whose order, uneven filling of the orbitals or slight distortion can give a site a gradient or an asymmetry that the structure's symmetry forbids. Where it makes a site's atoms differ, the largest is given. Vzz runs from −1.67 to −1.60 at V1, from −2.31 to −2.23 at V2, from −1.98 to +2.51 at V3, from +3.35 to +3.69 at S2, from −4.11 to −3.95 at S6 and from +7.27 to +7.67 at S8. An NQR line leaves out the hyperfine field of that order, which would split it.", "Where the asymmetry is near 1, Vzz's sign and axis say little.", "The remaining notes are on the crystal's structure and ground state.", "Another structure of this formula, one built by analogy with a form of NbS₃, in space group P2_1/m too but with its atoms arranged differently, lies 64 meV per atom below the crystal.", "DFT often gives a metal weak moments that the real one lacks, so this one's may not be real.", "In its magnetic order, a distortion shifts atoms by up to 0.01 Å, which is averaged out in the structure that is given."]}, "run_times": {"this_property": ["r²SCAN+rVV10 single point with electric field gradients, 2 runs (48 atoms, spin-polarised): 9.3 min (80 k-points) and 20 min (144 k-points) on 16 vCPUs (AMD EPYC).", "r²SCAN+rVV10 single point with electric field gradients, with its SCF unconverged (48 atoms, 80 k-points, spin-polarised): 20 min on 16 vCPUs (AMD EPYC).", "r²SCAN+rVV10 single point (48 atoms, 120 k-points, spin-polarised): 26 min on 16 vCPUs (AMD EPYC).", "Together these used 20 vCPU-hours."]}}